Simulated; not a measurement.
{"formula": "W5NiIr6", "space_group": "Immm", "property": "Bader charges", "method": {"name": "r²SCAN, with Bader's analysis of the density", "program": "our DFT code", "known_error": "In our tests on over 100 crystals, our DFT code's and VASP's mean charges of an element differed by 0.01 e in the median, and by about 0.3 e at most, in perchlorates, where our DFT code's match a calculation with all the electrons."}, "notes": ["Sites are numbered by element in the order of the structure's list, and are given only where an element's atoms differ by 0.05 e or more.", "A Bader charge is not an oxidation state: in a salt it's usually smaller, and in an alloy it also counts how the atoms share the space.", "Our own script averages the atoms' charges, and gives any maximum of the density on a bond between two like atoms of a non-metal or metalloid to those atoms.", "Electrons between the atoms, as in an electride, count as an atom's unless the density has a maximum there.", "The values leave out spin–orbit coupling."], "values": {"mean_charges_e": {"W": 0.97, "Ni": 0.11, "Ir": -0.82}, "charges_of_unlike_sites_e": {"W1": 0.92, "W2": 1.07, "W3": 0.88}, "mean_basin_volumes_Å3": {"W": 12.9, "Ni": 10.6, "Ir": 16.5}}, "structure": {"cell": {"a": 3.894, "b": 7.688, "c": 11.645}, "sites": [["W", "2a", 0, 0, 0], ["W", "4i", 0, 0, 0.3341], ["W", "4j", 0.5, 0, 0.1665], ["Ni", "2d", 0.5, 0, 0.5], ["Ir", "4h", 0, 0.2452, 0.5], ["Ir", "8l", 0, 0.2506, 0.1668]], "relaxed_in": "r²SCAN", "starting_structure": "a calculated one from the Alexandria database"}, "ground_state": {"method": "r²SCAN", "program": "our DFT code", "energy_above_hull_meV_per_atom": 71, "magnetic_order": "none"}, "run_times": {"this_property": ["Our DFT code, r²SCAN single point with Bader charges (12 atoms, 540 k-points): 22 s on 16 vCPUs (Intel Xeon)."]}}